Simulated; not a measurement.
{"material": "Cu(111) on RuO₂(110) (rutile structure)", "family": "metal films on metallic oxides", "design": {"metal": "Cu(111)", "substrate": "RuO2(110)"}, "interface": "Cu(111) on RuO₂(110) (rutile structure)", "metal_structure": "fcc", "model": "A clean film on a clean face, at 0 K. It is strained to a common cell with at least six of its atoms to a layer, and never to a smaller one or a multiple of that, even where the two lattices match, so it usually meets the face at many different sites. The work of adhesion is the work to part them, or twice the metal's surface energy if that is less. The contact angle follows from it by the Young–Dupré equation.", "method": "r²SCAN+rVV10 with PAW at 450 eV, in the DFT code. The learned potential PET-MAD searched for the face's reconstruction and the film's placing, and DFT relaxed the lowest that it found, with the ceramic's lower half held and the film's outer layers rigid. There is no dipole correction. Each material's crystal and surface energy, and an insulator's band edges, were calculated once beforehand, and aren't among this design's timed runs.", "check_against_measurements": {"summary": "No measurement of wetting was found for these crystals, so the values are unchecked. On insulating oxides and halides, the same method's changes were 0.73 J/m² off, against 0.84 for predicting none.", "properties": {}}, "caution": "Some of these results are doubtful; see the notes after them.", "work_of_adhesion_J_per_m2": 1.95, "work_to_part_J_per_m2": 1.95, "work_to_part_before_sides_relax_J_per_m2": 2.48, "work_to_part_by_PET_MAD_J_per_m2": 1.45, "contact_angle_degrees": 87, "metal_surface_energy_J_per_m2": 1.85, "ceramic_surface_energy_mean_of_both_faces_J_per_m2": 1.71, "first_layer_above_highest_ceramic_atom_angstrom": 1.44, "first_layer_to_nearest_ceramic_atom": {"Cu–O": {"least_angstrom": 1.9, "mean_angstrom": 2.34}, "Cu–Ru": {"least_angstrom": 2.77, "mean_angstrom": 3.04}}, "in_the_top_angstrom_of_a_cell_of_the_bare_face": "1 O", "area_angstrom2": 78.4, "film_principal_strains": [-0.0139, -0.0343], "angle_as_laid_between_film_shortest_in_plane_bond_and_face_shortest_repeat_degrees": 0.0, "k_mesh": [3, 3, 1], "crystals": ["RuO₂ is indexed in P42/mnm, with a = 4.467 Å, c = 3.104 Å, as DFT relaxed it. It started from the Crystallography Open Database's entry 9007541, which PET-MAD relaxed first."], "structure_relaxed_by_PET_MAD": {"cell_angstrom": [[-6.317, 6.208, 0.0], [-6.317, -6.208, 0.0], [0.0, 0.0, 27.523]], "elements": ["O", "O", "O", "O", "Ru", "Ru", "Ru", "Ru", "Ru", "Ru", "Ru", "Ru", "O", "O", "O", "O", "O", "O", "O", "O", "O", "O", "O", "O", "O", "O", "O", "O", "Ru", "Ru", "Ru", "Ru", "Ru", "Ru", "Ru", "Ru", "O", "O", "O", "O", "O", "O", "O", "O", "O", "O", "O", "O", "O", "O", "O", "O", "Ru", "Ru", "Ru", "Ru", "Ru", "Ru", "Ru", "Ru", "O", "O", "O", "O", "O", "O", "O", "O", "O", "O", "O", "O", "Cu", "Cu", "Cu", "Cu", "Cu", "Cu", "Cu", "Cu", "Cu", "Cu", "Cu", "Cu", "Cu", "Cu", "Cu", "Cu", "Cu", "Cu", "Cu", "Cu", "Cu", "Cu", "Cu", "Cu", "Cu", "Cu", "Cu", "Cu", "Cu", "Cu", "Cu", "Cu", "Cu", "Cu", "Cu", "Cu", "Cu", "Cu", "Cu", "Cu", "Cu", "Cu", "Cu", "Cu", "Cu", "Cu", "Cu", "Cu", "Cu", "Cu", "Cu", "Cu", "Cu", "Cu", "Cu", "Cu", "Cu", "Cu", "Cu", "Cu"], "positions_angstrom": [[-3.16, 3.102, 5.5], [-3.16, -0.001, 5.5], [-9.477, -0.001, 5.5], [-9.477, 3.102, 5.5], [-6.318, -3.105, 6.749], [-6.318, 6.206, 6.749], [-6.318, -0.002, 6.749], [-6.318, 3.102, 6.749], [-9.477, -1.553, 6.582], [-3.16, 1.551, 6.582], [-9.477, 1.551, 6.582], [-3.16, -1.553, 6.582], [-5.114, 4.654, 6.62], [-5.114, 1.55, 6.62], [-5.114, -4.657, 6.62], [-5.114, -1.553, 6.62], [-7.522, -1.554, 6.62], [-7.522, -4.658, 6.62], [-7.522, 1.55, 6.62], [-7.522, 4.654, 6.62], [-3.159, 3.103, 7.896], [-3.159, -0.001, 7.896], [-9.477, -0.001, 7.896], [-3.159, -3.104, 7.896], [-6.317, -3.104, 8.608], [-0.0, -0.0, 8.608], [-6.317, -0.0, 8.608], [-6.317, 3.104, 8.608], [-3.159, 3.104, 9.824], [-3.159, -0.0, 9.824], [-9.476, -0.0, 9.824], [-3.159, -3.104, 9.824], [-6.317, -1.552, 9.824], [-6.317, -4.656, 9.824], [-6.317, 1.552, 9.824], [-6.317, 4.656, 9.824], [-8.246, -1.552, 9.824], [-1.929, 1.552, 9.824], [-8.246, 1.552, 9.824], [-1.929, -1.552, 9.824], [-10.705, -1.552, 9.824], [-4.388, 1.552, 9.824], [-10.705, 1.552, 9.824], [-4.388, -1.552, 9.824], [-6.307, -3.103, 11.079], [0.01, -0.002, 11.073], [-6.308, 0.003, 11.074], [-6.307, 3.104, 11.065], [-3.189, 3.102, 11.759], [-3.181, 0.002, 11.759], [-9.498, -0.006, 11.759], [-3.175, -3.106, 11.755], [-6.34, -3.105, 13.046], [-0.02, 0.009, 13.024], [-6.337, -0.012, 13.027], [-6.335, 3.102, 13.001], [-9.501, -1.556, 12.957], [-3.184, 1.552, 12.957], [-9.475, 1.55, 12.955], [-3.157, -1.554, 12.956], [-5.115, 4.655, 13.054], [-5.115, 1.551, 13.054], [-5.1, -4.655, 13.074], [-5.1, -1.554, 13.075], [-7.564, -1.557, 13.012], [-7.564, -4.653, 13.012], [-7.547, 1.551, 13.012], [-7.546, 4.654, 13.012], [-3.13, 3.103, 14.319], [-3.088, -0.001, 14.262], [-9.406, -0.003, 14.267], [-9.394, 3.101, 14.247], [-6.024, 0.659, 15.753], [-3.965, -0.576, 15.898], [-8.09, 4.33, 15.783], [-6.022, 3.124, 15.813], [-8.082, -0.541, 15.717], [-6.03, -1.83, 15.627], [-3.981, -3.084, 15.917], [-8.092, 1.921, 15.773], [-10.253, -1.865, 15.86], [-8.057, -3.088, 15.738], [-6.029, -4.341, 15.639], [-10.279, 0.614, 15.896], [-3.937, 1.904, 15.862], [-8.083, -5.631, 15.717], [-12.339, -0.619, 15.762], [-6.692, 1.878, 17.877], [-4.586, 0.657, 17.907], [-2.467, -0.604, 17.886], [-6.692, 4.369, 17.881], [-8.783, 0.643, 17.884], [-6.687, -0.61, 17.81], [-4.594, -1.832, 17.901], [-8.794, 3.123, 17.901], [-10.902, -0.617, 17.908], [-8.77, -1.839, 17.864], [-6.676, -3.084, 17.786], [-10.911, 1.87, 17.901], [-10.896, -3.084, 17.918], [-8.77, -4.33, 17.865], [-6.688, -5.559, 17.815], [-7.353, 3.125, 19.967], [-5.247, 1.883, 19.967], [-3.142, 0.642, 19.967], [-1.036, -0.6, 19.967], [-9.459, 1.883, 19.967], [-7.353, 0.642, 19.967], [-5.247, -0.6, 19.967], [-3.142, -1.841, 19.967], [-11.565, 0.642, 19.967], [-9.459, -0.6, 19.967], [-7.353, -1.841, 19.967], [-5.247, -3.083, 19.967], [-11.565, -1.841, 19.967], [-9.459, -3.083, 19.967], [-7.353, -4.324, 19.967], [-5.949, 0.642, 22.023], [-3.844, -0.6, 22.023], [-8.055, 4.366, 22.023], [-5.949, 3.125, 22.023], [-8.055, -0.6, 22.023], [-5.949, -1.841, 22.023], [-3.844, -3.083, 22.023], [-8.055, 1.883, 22.023], [-10.161, -1.841, 22.023], [-8.055, -3.083, 22.023], [-5.949, -4.324, 22.023], [-10.161, 0.642, 22.023], [-3.844, 1.883, 22.023], [-8.055, -5.566, 22.023], [-12.267, -0.6, 22.023]]}, "structure_relaxed_by_DFT": {"cell_angstrom": [[-6.317, 6.208, 0.0], [-6.317, -6.208, 0.0], [0.0, 0.0, 27.523]], "elements": ["O", "O", "O", "O", "Ru", "Ru", "Ru", "Ru", "Ru", "Ru", "Ru", "Ru", "O", "O", "O", "O", "O", "O", "O", "O", "O", "O", "O", "O", "O", "O", "O", "O", "Ru", "Ru", "Ru", "Ru", "Ru", "Ru", "Ru", "Ru", "O", "O", "O", "O", "O", "O", "O", "O", "O", "O", "O", "O", "O", "O", "O", "O", "Ru", "Ru", "Ru", "Ru", "Ru", "Ru", "Ru", "Ru", "O", "O", "O", "O", "O", "O", "O", "O", "O", "O", "O", "O", "Cu", "Cu", "Cu", "Cu", "Cu", "Cu", "Cu", "Cu", "Cu", "Cu", "Cu", "Cu", "Cu", "Cu", "Cu", "Cu", "Cu", "Cu", "Cu", "Cu", "Cu", "Cu", "Cu", "Cu", "Cu", "Cu", "Cu", "Cu", "Cu", "Cu", "Cu", "Cu", "Cu", "Cu", "Cu", "Cu", "Cu", "Cu", "Cu", "Cu", "Cu", "Cu", "Cu", "Cu", "Cu", "Cu", "Cu", "Cu", "Cu", "Cu", "Cu", "Cu", "Cu", "Cu", "Cu", "Cu", "Cu", "Cu", "Cu", "Cu"], "positions_angstrom": [[-3.16, 3.102, 5.5], [-3.16, -0.001, 5.5], [-9.477, -0.001, 5.5], [-9.477, 3.102, 5.5], [-6.318, -3.105, 6.749], [-6.318, 6.206, 6.749], [-6.318, -0.002, 6.749], [-6.318, 3.102, 6.749], [-9.477, -1.553, 6.582], [-3.16, 1.551, 6.582], [-9.477, 1.551, 6.582], [-3.16, -1.553, 6.582], [-5.114, 4.654, 6.62], [-5.114, 1.55, 6.62], [-5.114, -4.657, 6.62], [-5.114, -1.553, 6.62], [-7.522, -1.554, 6.62], [-7.522, -4.658, 6.62], [-7.522, 1.55, 6.62], [-7.522, 4.654, 6.62], [-3.159, 3.103, 7.896], [-3.159, -0.001, 7.896], [-9.477, -0.001, 7.896], [-3.159, -3.104, 7.896], [-6.317, -3.104, 8.608], [-0.0, -0.0, 8.608], [-6.317, -0.0, 8.608], [-6.317, 3.104, 8.608], [-3.159, 3.104, 9.824], [-3.159, 0.0, 9.824], [-9.476, 0.0, 9.824], [-3.159, -3.104, 9.824], [-6.317, -1.552, 9.824], [-6.317, -4.656, 9.824], [-6.317, 1.552, 9.824], [-6.317, 4.656, 9.824], [-8.246, -1.552, 9.824], [-1.929, 1.552, 9.824], [-8.246, 1.552, 9.824], [-1.929, -1.552, 9.824], [-10.705, -1.552, 9.824], [-4.388, 1.552, 9.824], [-10.705, 1.552, 9.824], [-4.388, -1.552, 9.824], [-6.312, -3.104, 11.061], [0.009, -0.003, 11.059], [-6.309, 0.003, 11.059], [-6.305, 3.104, 11.054], [-3.196, 3.104, 11.724], [-3.183, 0.002, 11.726], [-9.501, -0.002, 11.725], [-3.173, -3.103, 11.726], [-6.333, -3.101, 13.021], [-0.014, 0.02, 13.012], [-6.331, -0.018, 13.013], [-6.33, 3.104, 12.999], [-9.498, -1.553, 12.919], [-3.18, 1.554, 12.92], [-9.467, 1.552, 12.926], [-3.148, -1.552, 12.927], [-5.101, 4.665, 13.045], [-5.101, 1.545, 13.045], [-5.083, -4.645, 13.061], [-5.082, -1.559, 13.062], [-7.568, -1.559, 12.976], [-7.568, -4.646, 12.977], [-7.544, 1.547, 12.989], [-7.543, 4.663, 12.99], [-3.143, 3.106, 14.276], [-3.069, 0.009, 14.214], [-9.391, -0.008, 14.215], [-9.332, 3.103, 14.22], [-6.043, 0.671, 15.694], [-3.986, -0.578, 15.81], [-8.118, 4.328, 15.708], [-6.039, 3.125, 15.755], [-8.097, -0.542, 15.656], [-6.046, -1.82, 15.591], [-4.009, -3.084, 15.837], [-8.12, 1.926, 15.699], [-10.269, -1.861, 15.773], [-8.069, -3.086, 15.668], [-6.046, -4.349, 15.594], [-10.3, 0.618, 15.806], [-3.954, 1.901, 15.775], [-8.099, -5.627, 15.654], [-12.359, -0.629, 15.701], [-6.71, 1.88, 17.802], [-4.6, 0.658, 17.821], [-2.486, -0.604, 17.792], [-6.709, 4.368, 17.806], [-8.803, 0.645, 17.79], [-6.704, -0.605, 17.75], [-4.607, -1.83, 17.823], [-8.812, 3.124, 17.81], [-10.916, -0.617, 17.821], [-8.792, -1.839, 17.778], [-6.693, -3.084, 17.724], [-10.924, 1.87, 17.823], [-10.91, -3.083, 17.829], [-8.792, -4.329, 17.778], [-6.705, -5.562, 17.752], [-7.366, 3.124, 19.882], [-5.26, 1.883, 19.882], [-3.154, 0.641, 19.882], [-1.049, -0.6, 19.882], [-9.472, 1.883, 19.882], [-7.366, 0.641, 19.882], [-5.26, -0.6, 19.882], [-3.154, -1.842, 19.882], [-11.577, 0.641, 19.882], [-9.472, -0.6, 19.882], [-7.366, -1.842, 19.882], [-5.26, -3.084, 19.882], [-11.577, -1.842, 19.882], [-9.472, -3.084, 19.882], [-7.366, -4.325, 19.882], [-5.962, 0.641, 21.938], [-3.856, -0.6, 21.938], [-8.068, 4.366, 21.938], [-5.962, 3.124, 21.938], [-8.068, -0.6, 21.938], [-5.962, -1.842, 21.938], [-3.856, -3.084, 21.938], [-8.068, 1.883, 21.938], [-10.174, -1.842, 21.938], [-8.068, -3.084, 21.938], [-5.962, -4.325, 21.938], [-10.174, 0.641, 21.938], [-3.856, 1.883, 21.938], [-8.068, -5.566, 21.938], [-12.279, -0.6, 21.938]]}, "notes_on_the_results": {"known_limit": "There is no Hubbard U, and no spin unless the metal is a magnet, so the oxide's metal ions at the cut face may be poorly described. "}, "run_times": ["search of a film's placings with PET-MAD (132 atoms): 84 s on 16 vCPUs (AMD EPYC).", "r²SCAN+rVV10 relaxation of a slab, 5 runs (60 to 132 atoms): 30 to 440 s each on 16 vCPUs (AMD EPYC, Intel Xeon)."]}